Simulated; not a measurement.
{"formula": "ZnSiP2", "space_group": "I-42d", "property": "relaxed structure and ground state", "method": {"name": "LAK", "program": "VASP 6.6.1", "in_general": "The crystal is relaxed with density functional theory in VASP, a plane-wave PAW code, using LAK, a meta-GGA functional, with spin. DFT starts from a learned potential's guess (PET-MAD or PET-OMat) where that lies near the starting structure, and from the starting structure too where the guess goes far. A few collinear magnetic orders are tried wherever a moment survives, and the relaxation keeps the starting symmetry unless such an order lowers it. All this is at 0 K, for perfectly ordered crystals, without zero-point energy, spin–orbit coupling, a Hubbard U or long-range dispersion forces. VASP gives the energies, forces and stresses, and our own optimiser moves the atoms and the cell, with the stress corrected for the finite cutoff."}, "values": {"volume_Å3_per_atom": 19.45, "density_g_per_cm3": 3.32, "formation_energy_eV_per_atom": -0.441, "band_gap_eV": 2.01, "least_direct_gap_eV": 2.01, "magnetic_order": "none"}, "structure": {"cell": {"a": 5.436, "c": 10.53}, "sites": [["Zn", "4a", 0, 0, 0], ["Si", "4b", 0, 0, 0.5], ["P", "8d", 0.2714, 0.25, 0.125]], "relaxed_in": "LAK", "starting_structure": "a calculated one from the Open Quantum Materials Database", "before_relaxation": {"space_group": "I-42d", "cell": {"a": 5.412, "c": 10.493}, "sites": [["Zn", "4a", 0, 0, 0], ["Si", "4b", 0, 0, 0.5], ["P", "8d", 0.2675, 0.25, 0.125]]}}, "notes_on_the_results": {"notes": ["Relaxed ZnSiP₂: space group I-42d, 8 atoms in the primitive cell, 19.45 Å³ per atom, 3.32 g/cm³", "Neighbours: Zn has 4 P at 2.40 Å [ZnP₄ tetrahedron]. Si has 4 P at 2.26 Å [SiP₄ tetrahedron]. P has 2 Si at 2.26 Å and 2 Zn at 2.40 Å. The shortest Zn–Zn distance is 3.78 Å, Zn–Si 3.78 Å and Si–Si 3.78 Å.", "Formation energy: −0.441 eV per atom, from hcp Zn (space group P6_3/mmc), Si (space group Fd-3m) and black P (space group Cmce; measured enthalpies start from red P or else from white P, which lies higher).", "Magnetism: no moments survive from a start with parallel spins.", "Band gap (LAK): 2.01 eV, direct, at Γ."]}, "run_times": {"this_calculation": ["VASP, LAK single point, 2 runs (8 atoms): 85 s (32 k-points, spin-polarised, light settings) and 2.1 min (147 k-points) on 4 vCPUs (AMD EPYC).", "The learned potential PET-OMat, finite-difference Hessian to precondition DFT's relaxation (8 atoms): 11 s on 4 vCPUs (AMD EPYC).", "VASP, LAK relaxation (8 atoms, 32 k-points, 4 steps): 3.7 min on 4 vCPUs (AMD EPYC).", "VASP, LAK single point with band energies (8 atoms, 75 k-points, bands at 72 k-points): 6.3 min on 4 vCPUs (AMD EPYC).", "Together these used 55 vCPU-minutes."]}}